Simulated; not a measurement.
{"formula": "Cr2PaSbO8", "space_group": "I-4m2", "property": "refractive index and optical absorption", "method": {"name": "r²SCAN+U by independent particles, moved to HSE06's gap, without excitons, local fields, phonons or spin–orbit coupling", "program": "dft", "known_error": "We have no test on magnets, and in our tests on 54 other crystals with direct gaps over 1.2 eV, it missed the refractive index measured below the gap by 3% on average."}, "notes": ["HSE06 can hold up moments and open a false gap in a compound that is really a metal, as many with one d electron or a mixed valence are.", "The onsets share the error of HSE06's gap. In our tests on 44 magnetic insulators of 3d metals, HSE06 missed the measured gap, mostly an edge of absorption, by 0.7 eV on average, and was usually too wide.", "The remaining notes are on the crystal's structure and ground state.", "Few compounds of Pa have been made, so a missing competing phase is likelier than usual.", "r²SCAN+U can choose the wrong magnetic order, or give one to a crystal that really has none."], "caution": "The crystal's structure or ground state is in some doubt; see the notes after the results.", "values": {"refractive_index_at_long_wavelengths": 2.5, "electronic_permittivity": 6.27, "refractive_index_at_589_nm": 2.76, "refractive_index_at_589_nm_by_polarisation": {"across c": 2.67, "along c": 3.04}, "birefringence_at_long_wavelengths": 0.308, "birefringence_at_589_nm": 0.366, "abbe_number": null, "onset_of_direct_absorption_at_1_per_μm_eV": 1.69, "onset_above_band_gap_eV": 0.16, "onset_of_direct_absorption_at_10_per_μm_eV": 2.29, "direct_absorption_at_589_nm_per_μm": 8.8, "efficiency_of_an_ideal_solar_cell_0.5_μm_thick_by_direct_absorption_percent": 25.4}, "structure": {"cell": {"a": 7.04, "c": 6.468}, "sites": [["Cr", "2a", 0, 0, 0], ["Cr", "2c", 0, 0.5, 0.25], ["Pa", "2b", 0, 0, 0.5], ["Sb", "2d", 0, 0.5, 0.75], ["O", "8i", 0.18, 0, 0.1907], ["O", "8i", 0.3126, 0, 0.5692]], "relaxed_in": "r²SCAN+U (U = 1 eV on Cr)", "starting_structure": "a calculated one from the Alexandria database"}, "ground_state": {"method": "r²SCAN+U", "program": "dft", "energy_above_hull_meV_per_atom": 324, "magnetic_order": "ferromagnetic", "kind_of_order_is_decided_in_this_method": false}, "notes_on_the_results": {"notes": ["Every transition is moved up by 1.16 eV, which makes the least direct gap 1.67 eV, as in HSE06. The band gap in HSE06 is 1.53 eV, and without phonons nothing is absorbed between the two.", "The transition across r²SCAN+U's least direct gap, at Γ, is weak: its Kane energy 2|p|²/m is 0.08 eV, as a mean over polarisations (0.00 across c and 0.25 along c). No transition at that point up to 3.0 eV higher has a mean Kane energy of 1 eV.", "Some polarisation reaches 1 per μm at 1.67 eV, and at 2.16 eV all of them do, a spread of 0.50 eV. By axis, it is first reached at 2.16 eV across c and 1.67 eV along c.", "Up to 9 eV, the mean ε₂, smoothed by 0.1 eV, has peaks of 2.1 at 2.2 eV, 4.7 at 3.3 eV, 6.1 at 6.0 eV and 6.9 at 7.4 eV.", "Light of 589 nm lies above the direct gap, so the index there is the real part of a complex one, which we haven't tested and which can change fast with the wavelength. The mean index doesn't rise from 656 nm to 486, where it is 2.86 and 2.68, so it has no Abbe number.", "Sunlight (AM1.5G) offers 27.9 mA/cm² above the band gap of 1.53 eV, of which a film 500 nm thick on a mirror, with no reflection at its front, absorbs 22.4 by direct transitions. With only the radiative loss of a perfect absorber with that gap, a film's efficiency would be 25.4%. That is as uncertain as the absorption near the edge.", "The shift exceeds the gap that it corrects, so the strength of the absorption near the edge is uncertain. Where that absorption is strong, the index is uncertain too, even at long wavelengths. In a magnet one shift for all transitions is crude, and those within an ion's own shell, which colour many such crystals, are missing. If p, d or f levels of Pa and Sb form a band edge, spin–orbit coupling mixes them, which can brighten a weak or forbidden transition, though not one that parity forbids, and can shrink the spread between polarisations. r²SCAN+U misplaces the f levels of Pa, so the transitions from or to them are unreliable.", "The remaining notes are on the crystal's structure and ground state.", "The magnetic order is undecided, since the lowest states are too close to rank with confidence.", "The gap depends on the order: in r²SCAN+U and on the same k-points, another state, with opposed spins and no net moment, has a gap that is 0.20 eV wider.", "In our tests on oxides of tetravalent or pentavalent Cr, so narrow a gap in r²SCAN with a U was typically a quarter of HSE06's. So it may be several times too narrow, though the only one that we could set against measurement was too wide."]}, "run_times": {"this_property": ["HSE06 single point with band energies (12 atoms, 45 k-points, bands at 8 k-points, spin-polarised): 10 min on 16 vCPUs (Intel Xeon).", "r²SCAN+U single point with independent-particle optics, 2 runs (12 atoms, 256 k-points, spin-polarised): 70 s (1 k-point for the optics, 38 empty bands) and 41 min (58 empty bands, k·p interpolation between the k-points) on 4 vCPUs (Intel Xeon).", "Together these used 5.5 vCPU-hours."]}}